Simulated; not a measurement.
{"formula": "Rb2(N3)I", "space_group": "P4/mbm", "property": "Seebeck coefficient against doping and temperature", "of": {"carriers": "electrons"}, "method": {"name": "Boltzmann equation at a constant relaxation time, on HSE06's bands with spin–orbit coupling, as our own script fitted them to its levels and r²SCAN's", "program": "The DFT code and BoltzTraP2 26.3.1", "known_error": "In our only tests with gaps over 1 eV in r²SCAN, on three oxides and TiCoSb, whose gaps reach 2.2 eV, it fell short of all 14 measured coefficients, typically by a third."}, "notes": ["BoltzTraP2 interpolated the bands from 181 k-points that symmetry leaves distinct, and misses further points near the edges by about 1 meV.", "Each mass is that of one parabolic band with as many electrons and the same conductivity or Seebeck coefficient.", "While one sign of carrier conducts, the coefficient depends on how the relaxation time changes with energy, and not on its length. The second set of values has scattering in proportion to the density of states, which in doped crystals missed measurements by more, nearly always falling short, and sometimes had the wrong sign.", "The highest power factor is sought among the dopings of 10¹⁷ to 10²¹ per cm³ that give the coefficient the carriers' own sign, and leave the Fermi level within 0.5 eV of the gap.", "Doping only moves the Fermi level in the static crystal's bands, which is crude at 10²¹ per cm³. Phonon drag and polarons are left out, and whether the crystal can be so doped or so heated isn't calculated.", "The remaining notes are on the crystal's structure and ground state.", "r²SCAN makes azides too stable beside N₂. So an azide can seem stable though the real one would release energy by giving off N₂.", "The gap in r²SCAN+rVV10 is typically 20 to 30% too narrow, by our tests.", "With spin–orbit coupling a gap in r²SCAN+rVV10 is usually too narrow, so it needn't be nearer the real one than the gap without."], "caution": "Some of these results are doubtful; see the notes after them.", "structure": {"cell": {"a": 6.218, "c": 7.924}, "sites": [["Rb", "4e", 0, 0, 0.2631], ["N", "2c", 0, 0.5, 0.5], ["N", "4h", 0.1339, 0.6339, 0.5], ["I", "2d", 0, 0.5, 0]], "relaxed_in": "r²SCAN+rVV10", "starting_structure": "a calculated one from the Materials Project"}, "values": {"net_doping_per_cm3": [1e+18, 1e+19, 1e+20, 1e+21], "seebeck_coefficient_microvolt_per_K": {"300 K": [-494, -298, -124, -27], "600 K": [-578, -380, -190, -54], "900 K": [-626, -428, -233, -78]}, "seebeck_coefficient_with_scattering_by_density_of_states_microvolt_per_K": {"300 K": [-440, -247, -93, -3], "600 K": [-537, -341, -159, -10], "900 K": [-585, -387, -195, -23]}, "seebeck_coefficient_by_axis_microvolt_per_K": {"a": {"300 K": [-496, -300, -126, -26], "600 K": [-580, -382, -191, -51], "900 K": [-626, -428, -233, -74]}, "c": {"300 K": [-450, -251, -54, -89], "600 K": [-517, -319, -134, -146], "900 K": [-621, -425, -256, -188]}}, "conductivity_over_relaxation_time_1e18_per_ohm_m_s": {"300 K": [0.042, 0.41, 4.0, 32], "600 K": [0.039, 0.39, 3.8, 31], "900 K": [0.037, 0.37, 3.6, 29]}, "conductivity_over_relaxation_time_by_axis_1e18_per_ohm_m_s": {"a": {"300 K": [0.06, 0.6, 5.8, 46], "600 K": [0.057, 0.57, 5.6, 45], "900 K": [0.054, 0.54, 5.3, 43]}, "c": {"300 K": [0.005, 0.048, 0.31, 2.4], "600 K": [0.003, 0.029, 0.21, 2.8], "900 K": [0.0023, 0.023, 0.2, 3.1]}}, "fermi_level_above_the_conduction_band_bottom_eV": {"300 K": [-0.08, -0.02, 0.07, 0.36], "600 K": [-0.22, -0.1, 0.04, 0.35], "900 K": [-0.38, -0.2, 0.0, 0.33]}, "conductivity_mass_in_electron_masses": {"300 K": [0.68, 0.68, 0.71, 0.89], "600 K": [0.72, 0.73, 0.75, 0.91], "900 K": [0.77, 0.77, 0.79, 0.96]}, "seebeck_mass_in_electron_masses": {"300 K": [1.0, 1.0, 1.0, 0.91], "600 K": [0.96, 0.96, 0.94, 0.9], "900 K": [0.93, 0.93, 0.92, 0.9]}, "highest_power_factor_over_relaxation_time_1e10_W_per_m_K2_s": {"300 K": 6.1, "600 K": 14, "900 K": 23}, "doping_at_that_power_factor_per_cm3": {"300 K": 8e+19, "600 K": 2e+20, "900 K": 3e+20}, "seebeck_coefficient_at_that_power_factor_microvolt_per_K": {"300 K": -139, "600 K": -157, "900 K": -155}, "gap_of_these_bands_eV": 5.11}, "ground_state": {"method": "r²SCAN+rVV10", "program": "dft", "energy_above_hull_meV_per_atom": 0, "magnetic_order": "none"}, "notes_on_the_results": {"notes": ["The bands are r²SCAN's, corrected by a fit to HSE06's own levels at 48 k-points. Near the edges the fit misses a point that is left out of it by about 8 meV, on average.", "The bands have a gap of 5.11 eV, against a gap of 4.62 eV in r²SCAN with spin–orbit coupling.", "Within 0.3 eV of their bottom, the conduction bands have minima at Z (one valley) and at Z (one valley, 0.27 eV higher). Valleys with a barrier of under 15 meV between them count as one.", "The values without an axis are for grains of all orientations side by side. It can conduct under 5% as well along c as it does at best, so the coefficient there is of little use."]}, "run_times": {"this_property": ["r²SCAN single point, 2 runs (12 atoms): 7 s (36 k-points) and 10 s (150 k-points) on 4 vCPUs (AMD EPYC).", "r²SCAN single point with band energies, 2 runs (12 atoms, 36 k-points): 10 s (bands at 21 k-points) and 13 s (bands at 43 k-points) on 4 vCPUs (AMD EPYC).", "r²SCAN+SOC single point with band energies, 5 runs (12 atoms, 36 k-points): from 8 s (bands at 6 k-points) to 31 s (bands at 95 k-points) on 16 vCPUs (AMD EPYC), summing to 84 s.", "Gaussian-process model of a hybrid's correction to the bands, 4 runs: 2 s each on 4 vCPUs (AMD EPYC), summing to 8 s.", "HSE06+SOC single point with band energies, 3 runs (12 atoms, 3×3×3 k-mesh, light settings): from 69 s (bands at 12 k-points) to 1.9 min (bands at 18 k-points) on 16 vCPUs (AMD EPYC), summing to 4.2 min.", "BoltzTraP2, band interpolation and Boltzmann transport (12 atoms, 16 bands, 181 irreducible k-points): 6 s on 4 vCPUs (AMD EPYC).", "BoltzTraP2, band interpolation and search for valleys (12 atoms, 16 bands, 181 irreducible k-points): 2 s on 4 vCPUs (AMD EPYC).", "Together these used 93 vCPU-minutes."]}}